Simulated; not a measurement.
{"formula": "AuInGeS3", "space_group": "Cmcm", "property": "Seebeck coefficient against doping and temperature", "of": {"carriers": "holes"}, "method": {"name": "Boltzmann equation at a constant relaxation time, on r²SCAN's bands with spin–orbit coupling", "program": "The DFT code and BoltzTraP2 26.3.1", "known_error": "In our tests on 18 doped crystals with gaps under 1 eV in r²SCAN, it missed 76 measured coefficients by 24 μV/K in the median, and nine in ten by under 100. Our checks add no k-points between the lines that a note describes, so a value can occasionally be off by several times what they show, above all where many bands cross near an edge, as in a supercell."}, "notes": ["Each mass is that of one parabolic band with as many holes and the same conductivity or Seebeck coefficient. Those are of the holes alone, and count the undoped crystal's own among them.", "The values without an axis are for grains of all orientations side by side.", "While one sign of carrier conducts, the coefficient depends on how the relaxation time changes with energy, and not on its length. The second set of values has scattering in proportion to the density of states, which in doped crystals missed measurements by more, nearly always falling short, and sometimes had the wrong sign.", "The highest power factor is sought among the dopings of 10¹⁷ to 10²¹ per cm³ that give the coefficient the carriers' own sign, and leave the Fermi level within 0.5 eV of the gap.", "Doping only moves the Fermi level in the static crystal's bands, which is crude at 10²¹ per cm³. Phonon drag and polarons are left out, and whether the crystal can be so doped or so heated isn't calculated."], "caution": "Some of these results are doubtful; see the notes after them.", "values": {"net_doping_per_cm3": [1e+18, 1e+19, 1e+20, 1e+21], "seebeck_coefficient_microvolt_per_K": {"300 K": [482, 286, 106, 22], "600 K": [558, 360, 169, null], "900 K": [464, 407, 216, null]}, "seebeck_coefficient_with_scattering_by_density_of_states_microvolt_per_K": {"300 K": [null, null, 85, null], "600 K": [524, 327, 137, null], "900 K": [null, 363, 172, null]}, "seebeck_coefficient_by_axis_microvolt_per_K": {"a": {"300 K": [null, null, null, 32], "600 K": [null, null, null, null], "900 K": [null, null, null, null]}, "b": {"300 K": [null, null, null, 11], "600 K": [null, null, null, null], "900 K": [null, null, null, null]}, "c": {"300 K": [null, null, null, null], "600 K": [null, null, null, null], "900 K": [null, null, null, null]}}, "conductivity_over_relaxation_time_1e18_per_ohm_m_s": {"300 K": [null, null, null, 32], "600 K": [null, null, null, null], "900 K": [null, null, null, null]}, "conductivity_over_relaxation_time_by_axis_1e18_per_ohm_m_s": {"a": {"300 K": [null, null, null, 29], "600 K": [null, null, null, null], "900 K": [null, null, null, null]}, "b": {"300 K": [null, null, null, 41], "600 K": [null, null, null, null], "900 K": [null, null, null, null]}, "c": {"300 K": [null, null, null, null], "600 K": [null, null, null, null], "900 K": [null, null, null, null]}}, "undoped_seebeck_coefficient_microvolt_per_K": {"600 K": null, "900 K": null}, "undoped_seebeck_coefficient_with_scattering_by_density_of_states_microvolt_per_K": {"600 K": null, "900 K": null}, "undoped_seebeck_coefficient_by_axis_microvolt_per_K": {"a": {"600 K": null, "900 K": null}, "b": {"600 K": null, "900 K": null}, "c": {"600 K": null, "900 K": null}}, "undoped_conductivity_over_relaxation_time_1e18_per_ohm_m_s": {"600 K": null, "900 K": null}, "undoped_conductivity_over_relaxation_time_by_axis_1e18_per_ohm_m_s": {"a": {"600 K": null, "900 K": null}, "b": {"600 K": null, "900 K": null}, "c": {"600 K": null, "900 K": null}}, "undoped_carriers_of_each_sign_per_cm3": {"600 K": 7800000000000000.0, "900 K": 2.8e+17}, "fermi_level_below_the_valence_band_top_eV": {"300 K": [-0.08, -0.02, 0.07, 0.38], "600 K": [-0.22, -0.1, 0.05, 0.36], "900 K": [-0.37, -0.19, 0.01, 0.32]}, "conductivity_mass_in_electron_masses": {"300 K": [null, null, null, 0.89], "600 K": [null, null, null, null], "900 K": [null, null, null, null]}, "seebeck_mass_in_electron_masses": {"300 K": [0.91, 0.91, 0.83, null], "600 K": [0.82, 0.82, 0.79, null], "900 K": [0.8, 0.8, 0.79, null]}, "highest_power_factor_over_relaxation_time_1e10_W_per_m_K2_s": {"300 K": null, "600 K": null, "900 K": null}, "doping_at_that_power_factor_per_cm3": {"300 K": null, "600 K": null, "900 K": null}, "seebeck_coefficient_at_that_power_factor_microvolt_per_K": {"300 K": null, "600 K": null, "900 K": null}, "gap_of_these_bands_eV": 0.87}, "structure": {"cell": {"a": 3.762, "b": 13.667, "c": 10.082}, "sites": [["Au", "4c", 0, 0.3369, 0.25], ["In", "4a", 0, 0, 0], ["Ge", "4c", 0, 0.6808, 0.25], ["S", "4c", 0, 0.0597, 0.25], ["S", "8f", 0, 0.3684, 0.0223]], "relaxed_in": "r²SCAN", "starting_structure": "a calculated one from the Open Quantum Materials Database"}, "ground_state": {"method": "r²SCAN", "program": "dft", "energy_above_hull_meV_per_atom": 81, "magnetic_order": "none"}, "notes_on_the_results": {"notes": ["The undoped crystal's own electrons and holes change the coefficient by 10 μV/K or more up to 10¹⁸ per cm³ at 900 K, and the second set's often at heavier doping and lower temperature too. Those values hang on the gap, and on giving electrons and holes the same relaxation time. r²SCAN usually makes a gap too narrow. HSE06 gives these bands a gap of 1.23 eV.", "The bands have a gap of 0.87 eV, against a gap of 0.91 eV without spin–orbit coupling.", "Within 0.3 eV of their top, the valence bands have maxima at a point near k = (0, 0, 0.25) (2 valleys). Here k is in the reciprocal axes of the conventional cell. Valleys with a barrier of under 15 meV between them count as one. Where two bands cross, the interpolation can make the crossing look like a valley.", "The sums count the calculated bands' states within 1.2 eV of the band edges, with BoltzTraP2's limit on the Fermi function's argument (fd._FD_XMAX) set to 60. For the second set, our script finds the mean squared velocity at each energy in bins of 0.005 meV, on up to eight randomly shifted k-meshes.", "BoltzTraP2 interpolated the bands from 1,008 k-points that symmetry leaves distinct, and misses further points near the edges by about 1 meV. The crystal's lattice planes lie up to 10.1 Å apart, so each k-point near a band edge was put on a line of 16 across the zone, at right angles to those planes. As a check, the sums were repeated with lines of half as many, and with a Fourier series that is smoother from one line to the next, each time with other random shifts. That changes the given tables of Seebeck coefficients and conductivities by 5% or less, with a coefficient's size taken as at least 86 μV/K and at most 500. Any that it changes by over 5%, or doesn't give, is null, as is an axis's coefficient wherever its conductivity is. So is any mass or power factor that rests on one, or itself changes by over 10%, or whose best doping isn't settled.", "The undoped values hang on the gap, and the coefficient above all on the assumption that electrons and holes have the same relaxation time. At 600 K they hold only for a perfect crystal, since a real one's defects can outnumber so few carriers. At 300 K so few carriers cross the gap that they aren't given.", "The remaining notes are on the crystal's structure and ground state.", "At its size, the gap in r²SCAN is typically 20 to 40% too narrow, by our tests, and can be under half the real one."]}, "run_times": {"this_property": ["r²SCAN+SOC single point with band energies, 4 runs (12 atoms, 96 k-points): from 17 s (bands at 18 k-points) to 62 s (bands at 90 k-points) on 16 vCPUs (Intel Xeon), summing to 2.6 min.", "r²SCAN+SOC single point with band energies, 4 runs (12 atoms, 96 k-points): from 50 s to 4.0 min (both of those: bands at 195 k-points) on 16 vCPUs (Intel Xeon), summing to 7.9 min.", "BoltzTraP2, band interpolation and Boltzmann transport, 3 runs (12 atoms, 8 bands): from 28 s (586 irreducible k-points) to 47 s (1,008 irreducible k-points) on 4 vCPUs (AMD EPYC), summing to 1.7 min.", "BoltzTraP2, band interpolation and search for valleys (12 atoms, 8 bands, 233 irreducible k-points): 6 s on 4 vCPUs (AMD EPYC).", "Together these used 2.9 vCPU-hours."]}}